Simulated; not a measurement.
{"formula": "NbAs", "space_group": "Pnma", "property": "optical response and colour of a metal", "method": {"name": "r²SCAN", "program": "dft", "known_error": "In our tests on 21 metals, its reflectance near 633 nm missed the measured one by 4 percentage points in the median, but by 19 to 28 in copper, TiN and AuAl₂, and in an earlier test by 38 in VN."}, "notes": ["The spectrum is that of independent particles, without local fields or spin–orbit coupling. The free electrons' damping isn't calculated, but taken as 0.1 eV. The transitions between bands are smeared by 0.1 eV, and their lifetimes, which would smooth peaks and dips, are left out.", "A reflectance is a flat surface's at normal incidence, and the colour is that of its mirror reflection in daylight. They and ε are means over polarisations. The film is free-standing and has that mean ε, and the sunlight is AM1.5G. The sphere is far smaller than the wavelength, and a value for a range is a mean over photon energy.", "The lowest plasmon is taken as the first energy at which ε₁ rises through zero with an ε₂ under 2, or under 5 if that zero is sharp. The strongest peak of energy loss can lie far higher. Over 8 eV ε₁ often grazes zero, so the plasmon can be many eV wide, and another zero could have counted. Its energy hasn't been tested against measurement."], "values": {"unscreened_plasma_energy_of_free_electrons_eV": 2.91, "least_unscreened_plasma_energy_over_polarisations_eV": 2.49, "polarisation_of_plasmon_and_onset": "along b", "lowest_plasmon_eV": 20.92, "interband_onset_eV": null, "reflectance_percent": {"450 nm": 46, "550 nm": 48, "633 nm": 49, "650 nm": 50}, "permittivity_at_633_nm": {"ε1": 7.2, "ε2": 20}, "interband_ε2": {"0.5 eV": 45, "0.75 eV": 28, "1 eV": 23, "1.25 eV": 22, "1.5 eV": 23, "2 eV": 19, "3 eV": 15, "5 eV": 14}, "colour_CIELAB": {"L*": 75, "a*": 0, "b*": 2, "C*": 2}, "sunlight_absorbed_by_an_opaque_piece_percent": 49, "daylight_through_a_10_nm_film_percent": 24, "width_of_hyperbolic_range_eV": 0.0, "absorption_of_a_small_sphere_in_water_um2_per_um3": {"400 to 700 nm": 12, "700 to 1350 nm": 4.8}, "mean_interband_ε2_from_800_to_2500_nm": 26}, "structure": {"cell": {"a": 6.3, "b": 3.535, "c": 6.494}, "sites": [["Nb", "4c", 0.0059, 0.25, 0.1863], ["As", "4c", 0.2014, 0.25, 0.5779]], "relaxed_in": "r²SCAN", "starting_structure": "a calculated one from the Alexandria database"}, "ground_state": {"method": "r²SCAN", "program": "dft", "energy_above_hull_meV_per_atom": 69, "magnetic_order": "none"}, "notes_on_the_results": {"notes": ["The free electrons' plasma energy is 2.91 eV (2.9 along a, 3.2 along b and 2.5 along c). The plasmon is given for light polarised along b, where the crystal conducts best. That polarisation's ε₁ first rises through zero at 0.94 eV, but with an ε₂ of 26 that is too damped to count as a plasmon. The lowest zero that is sharp, or has little loss, is the plasmon at 20.92 eV.", "For light polarised along b, the ε₂ of the transitions between bands is already over 1 at 0.3 eV, the lowest energy that is looked at, so no onset is given. A clear window, in which it stays under 1 just above the plasmon, is looked for only where the plasmon lies under 5 eV.", "At 633 nm, depending on the polarisation, it reflects 51% along a, 46% along b and 51% along c, a contrast of 6 points by the unrounded values.", "The absorption of a small sphere of it in water has no strong, clear peak between 0.5 and 5 eV, but rises to 35 μm² per μm³ by 5 eV. The sphere's plasmon needs ε₁ near −3.5 and a small ε₂.", "From 5.17 eV to 5.89 eV, ε₁ is negative for one polarisation and positive for another, and that is the widest of several such stretches. But to count as hyperbolic it has to be larger in size than ε₂ in both, and no such range is 0.05 eV wide. Within that stretch it comes nearest at 5.48 eV, where ε is −2.4 + 14i along a, 0.71 + 11i along b and 0.44 + 12i along c.", "The remaining notes are on the crystal's structure and ground state.", "The crystal lies 69 meV per atom above another structure of this formula, a measured one (COD 1537320) in space group I4_1md."]}, "run_times": {"this_property": ["r²SCAN single point with independent-particle optics (8 atoms, 400 k-points, 63 empty bands): 33 min on 4 vCPUs (AMD EPYC)."]}}